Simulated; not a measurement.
{"formula": "Rb2K2OI2", "space_group": "I4/mmm", "property": "orbital make-up of the electronic states", "method": {"name": "r²SCAN+rVV10, with Löwdin's projections of the states", "program": "our DFT code", "known_error": "In our tests on 61 crystals, our DFT code and VASP agreed within 0.05 eV on a centre and 1 point on a share nine times in ten, but another choice of orbitals often changes a share by 10 to 60% of itself, and typically moves a centre by 0.1 eV, or by 0.3 for an early metal's d and 0.7 for a metal's p."}, "notes": ["Our DFT code projects the states on free atoms' orbitals, made orthogonal by Löwdin's method, and our own script averages over energy, so counts and shares are approximate.", "A shell's centre is the mean energy of the middle 80% of its filled states, over all its element's atoms, and its marks are the means around their 10% and 90% points. Its count includes its share of the bonds, so a formally empty shell has one too.", "What a shell has below the lowest energy that is counted, as in the 2s bands of N, O and F, is left out, so its count can be short.", "Energies are from the valence-band top, and states are counted down to −12 eV, or −17 for Rb 4p and K 3p. A shell may have gaps between its marks, so its centre is a mean and needn't be a level. Weight in a distant band can pull a mark far out, and the centre too.", "The shares of the highest filled and the lowest empty state are means over any states that are degenerate with them. Those within 0.3 eV can differ, since a flatter band nearby can outweigh that state.", "These states are calculated without spin–orbit coupling, which would split I 5p and Rb 4p.", "The remaining notes are on the crystal's structure and ground state.", "The gap in r²SCAN+rVV10 is typically 20 to 30% too narrow, by our tests."], "caution": "Some of these results are doubtful; see the notes after them.", "structure": {"cell": {"a": 5.289, "c": 17.948}, "sites": [["Rb", "4e", 0, 0, 0.1495], ["K", "4c", 0, 0.5, 0], ["O", "2a", 0, 0, 0], ["I", "4e", 0, 0, 0.3583]], "relaxed_in": "r²SCAN+rVV10", "starting_structure": "a calculated one, made by putting other elements into a structure from the Materials Project or the Crystallography Open Database and relaxing it with the learned potential PET-OMat"}, "values": {"filled_shells": {"Rb 4p": {"electrons_per_atom": 6.0, "centre_eV": -11.74, "lower_mark_eV": -11.9, "upper_mark_eV": -11.4}, "K 3p": {"electrons_per_atom": 6.0, "centre_eV": -13.88, "lower_mark_eV": -14.2, "upper_mark_eV": -13.4}, "O 2p": {"electrons_per_atom": 5.4, "centre_eV": -0.37, "lower_mark_eV": -0.7, "upper_mark_eV": -0.1}, "I 5p": {"electrons_per_atom": 5.7, "centre_eV": -3.48, "lower_mark_eV": -3.8, "upper_mark_eV": -3.3}}, "shares_within_0.3_eV_of_the_valence_band_top_percent": {"O 2p": 92, "the rest": 8}, "shares_within_0.3_eV_of_the_conduction_band_bottom_percent": {"I 5p": 2, "O 2p": 1, "the rest": 97}, "shares_of_the_highest_filled_state_percent": {"O 2p": 94, "the rest": 6}, "shares_of_the_lowest_empty_state_percent": {"the rest": 100}}, "ground_state": {"method": "r²SCAN+rVV10", "program": "our DFT code", "energy_above_hull_meV_per_atom": 0, "magnetic_order": "none"}, "notes_on_the_results": {"notes": ["The highest energy at which Rb 4p holds most of the states is −11.36 eV, and the next band begins 7.40 eV above that. The highest energy at which K 3p holds most of the states is −13.11 eV, and the next band begins 1.15 eV above that.", "The rest of the states lies in shells that aren't named, such as most elements' outer s, or in no orbital, as between the atoms. At the conduction-band bottom it is so large that the named shells are a poor description. Most metals' empty p shells aren't projected on, so their neighbours' counts and shares take in part of that weight."]}, "run_times": {"this_property": ["Our DFT code, r²SCAN+rVV10 single point with density of states (7 atoms, 5×5×5 k-mesh, 11×11×11 k-mesh for the density of states): 10 s on 16 vCPUs (AMD EPYC)."]}}